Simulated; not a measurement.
{"formula": "ZnCoP2O7", "space_group": "C2", "property": "effective masses", "method": {"name": "r²SCAN+U without spin–orbit coupling or phonons, as the bare bands' conductivity masses, averaged over each edge's carriers at 300 K", "program": "The DFT code and BoltzTraP2 26.3.1"}, "notes": ["A carrier's mass is the harmonic mean over directions.", "The distance to the next band is the least at one k-point, among the states within 0.1 eV of the edge.", "The moments are held in their order, which a real crystal may have lost at 300 K. Another order, even of nearly the same energy, can halve or double a heavy mass.", "Values are capped at 50 mₑ. A heavier mass is only rough, and the interpolation's noise can make it far too light.", "These masses can depend strongly on the U, and with the same U two codes differed by a quarter in one of our tests. Real carriers in such a crystal may hop as small polarons, which are left out.", "The remaining notes are on the crystal's structure and ground state.", "In our tests on oxides, the gap in r²SCAN with a U missed measured ones by 0.5 eV on average, and was about as often too wide as too narrow.", "r²SCAN+U can choose the wrong magnetic order, or give one to a crystal that really has none."], "caution": "Some of these results are doubtful; see the notes after them.", "structure": {"cell": {"a": 6.539, "b": 8.3, "c": 4.505, "beta": 103.86}, "sites": [["Zn", "2a", 0, 0, 0], ["Co", "2a", 0, 0.3804, 0], ["P", "4c", 0.2172, 0.6921, 0.4073], ["O", "2b", 0, 0.6978, 0.5], ["O", "4c", 0.1203, 0.1905, 0.2869], ["O", "4c", 0.2237, 0.539, 0.2247], ["O", "4c", 0.2266, 0.8438, 0.2194]], "relaxed_in": "r²SCAN+U (U = 2.3 eV on Co)", "starting_structure": "a calculated one from the Open Quantum Materials Database"}, "values": {"electron_mass_mₑ": "over 50", "electron_masses_by_direction_mₑ": {"at 4° from a": "over 50", "along b": "over 50", "at 4° from the normal to the ab plane": "over 50"}, "electron_density_of_states_mass_mₑ": 36, "effective_density_of_conduction_states_at_300_K_per_cm3": 5.4e+21, "distance_to_the_next_conduction_band_of_its_spin_eV": 0.53, "hole_mass_mₑ": 11, "hole_masses_by_direction_mₑ": {"at 19° from [101]": 6.3, "along b": 11, "at 2° from [10−1]": 27}, "hole_density_of_states_mass_mₑ": 11, "effective_density_of_valence_states_at_300_K_per_cm3": 9.2e+20, "distance_to_the_next_valence_band_of_its_spin_eV": 0.16}, "ground_state": {"method": "r²SCAN+U", "program": "dft", "energy_above_hull_meV_per_atom": 12, "magnetic_order": "antiferromagnetic"}, "notes_on_the_results": {"notes": ["Electrons: 110 mₑ at 4° from a, 250 along b and 770 at 4° from the normal to the ab plane, with a harmonic mean of 210. Their density-of-states mass, with all bands and valleys, is 35.9 mₑ. At the edge's own wavevector, the next band of its spin lies 0.62 eV higher. Among the states within 0.1 eV of the edge, that vertical distance falls to about 0.53 eV.", "The magnetic cell is twice as large as the crystal's primitive cell. That folds the bands, so the next band can be the same one, brought from another wavevector.", "The remaining notes are on the crystal's structure and ground state.", "The crystal lies 12 meV per atom above another structure of this formula, one from the Materials Project in space group P2_1/c."], "on_the_method": {"known_error": "We have no test on magnets or on bands as narrow as its electrons' and holes', whose masses depend strongly on the functional and the U, and whose real carriers often hop as small polarons."}}, "run_times": {"this_property": ["r²SCAN+U single point with band energies, 5 runs (22 atoms, 180 k-points, spin-polarised): from 23 s (bands at 2 k-points) to 1.8 min (bands at 320 k-points) on 16 vCPUs (AMD EPYC), summing to 5.4 min.", "BoltzTraP2, band interpolation and Boltzmann transport (22 atoms, 8 bands, 277 irreducible k-points): 5 s on 4 vCPUs (AMD EPYC).", "Together these used 87 vCPU-minutes."]}}